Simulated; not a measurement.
{"title": "B in place of Ge, by its depth in H-covered Ge(110)", "sort": "surface segregation", "process": "epitaxy on Ge from the vapour, or its doping, pretreatment or contamination", "equation": "B (deep) + Ge (shallow) → B (shallow) + Ge (deep)", "surface": "H-covered Ge(110): unreconstructed. Each dangling bond bears H.", "series": [{"series": "surface segregation, as the crystal changes (dopant: B; face: (110); cover: H)", "what_changes": "the crystal", "here": "Ge"}, {"series": "surface segregation, as the dopant changes (crystal: Ge; face: (110); cover: H)", "what_changes": "the dopant", "here": "B"}, {"series": "surface segregation, as the face changes (dopant: B; crystal: Ge; cover: H)", "what_changes": "the face", "here": "(110)"}, {"series": "surface segregation, as the cover changes (dopant: B; crystal: Ge; face: (110))", "what_changes": "the cover", "here": "H"}], "method": {"slab": "The slab has 9 atomic layers, and was built at the bulk's r²SCAN+rVV10 lattice constants. Its lowest layer is held, as is the underside's ending of H. The top's reconstruction and cover were chosen, and weren't tested against others. The dopant was relaxed from the lattice's sites. No other form, such as an interstitial, was searched for. For this record DFT relaxed all but the 24 held atoms of the slab's 132 (BGe₁₀₇H₂₄), in a periodic cell of 12.00 by 11.31 Å at 90° (1.36 nm²) that is 32.5 Å high.", "dft": "Plane-wave PAW DFT in our DFT code, with a cutoff of 510 eV (around which the plane waves fade out), a 2×2 mesh of k-points shifted from Γ by 0.5 and 0.5 of a step, Gaussian smearing of 0.02 eV and a dipole correction. Each gas is one molecule in a box, at the same cutoff. Structures were converged on r²SCAN+rVV10's own forces, to 0.03 eV/Å unless a doubt says otherwise, by our optimiser, in which a learned potential only chooses the next point. Each energy is then a single point with a search for lower electronic states, magnetic ones included. The values in HSE06-D3(BJ), rev-vdW-DF2 and RPBE are such single points on r²SCAN+rVV10's structures, and not those methods' own minima or saddles. RPBE has no dispersion term, so can put a state that dispersion binds, as it does a large adsorbed molecule, far too high.", "search": "Each slab was relaxed by DFT from the built lattice, with no search for rebuilt forms, so a lower form may exist."}, "known_errors": ["This sort of step missed our check against measurements. Against 6 measured segregation enthalpies on Si(001) and Ge(001), r²SCAN+rVV10 was off by 0.29 eV on average (53% of their mean size), and too low in 4. On the same structures the error was 0.30 eV (53%) in HSE06-D3(BJ), 0.26 eV (47%) in rev-vdW-DF2, 0.28 eV (51%) in RPBE. Of 9 differences over 0.3 eV between those cases, r²SCAN+rVV10 had the right sign in 8, and was off by 0.39 eV (72%) on average. The references are all one laboratory's, from growth that may not have reached equilibrium, and no compound was checked.", "On our structures, mostly of non-metals, VASP's single points repeated 133 of r²SCAN+rVV10's barriers to 0.008 eV on average (1% of their mean size), and 159 reaction energies to 0.012 eV (1%). A finer k-mesh moved such values by under 0.01 eV on average (under 1%), and by 0.17 eV at most.", "Segregation energies can depend more on the k-mesh than that average, where the dopant gives a carrier. A dopant can also give its carrier to the surface's own states, and its energy then needn't have levelled off by the deep reference's layer.", "Energies are electronic ones, extrapolated to no smearing, with no zero-point, thermal or entropy terms and no spin–orbit coupling. They hold for this slab and coverage, and the slab's size wasn't varied for this case."], "values": [{"quantity": "segregation energy to the top atomic layer", "definition": "The neutral slab's energy with the B atom there, less that with it in the sixth atomic layer, so it's negative where the shallower site is favoured. There is one B atom to 136 Å² of the face, so neither state is the dilute bulk's. In a covered site the B atom starts bonded to that site's H.", "eV": {"r²SCAN+rVV10": -0.42, "HSE06-D3(BJ)": -0.44, "rev-vdW-DF2": -0.41, "RPBE": -0.44}, "agreement": "The slab's 3 methods with dispersion agree on the sign, and span 0.03 eV, or 7% of r²SCAN+rVV10's value. RPBE, without dispersion, has the same sign as r²SCAN+rVV10."}, {"quantity": "segregation energy to the second atomic layer", "definition": "As for the value before, at this site.", "eV": {"r²SCAN+rVV10": -0.05, "HSE06-D3(BJ)": -0.06, "rev-vdW-DF2": -0.04, "RPBE": -0.03}, "agreement": "The slab's 3 methods with dispersion agree on the sign, and span 0.02 eV."}, {"quantity": "segregation energy to the third atomic layer", "definition": "As for the value before, at this site.", "eV": {"r²SCAN+rVV10": 0.0, "HSE06-D3(BJ)": 0.0, "rev-vdW-DF2": 0.0, "RPBE": 0.0}, "agreement": "The slab's 3 methods with dispersion span 0.00 eV."}, {"quantity": "segregation energy to the fourth atomic layer", "definition": "As for the value before, at this site.", "eV": {"r²SCAN+rVV10": -0.01, "HSE06-D3(BJ)": -0.01, "rev-vdW-DF2": -0.01, "RPBE": -0.01}, "agreement": "The slab's 3 methods with dispersion agree on the sign, and span 0.00 eV."}, {"quantity": "segregation energy to the top atomic layer, with that site's H gone to the gas as ½ H₂", "definition": "The energy of the slab with a bare B atom in its top layer and of half a H₂ molecule, less that of the wholly covered slab with the B atom in the sixth atomic layer.", "eV": {"r²SCAN+rVV10": 0.32, "HSE06-D3(BJ)": 0.2, "rev-vdW-DF2": 0.44, "RPBE": 0.35}, "agreement": "The slab's 3 methods with dispersion agree on the sign, and span 0.24 eV, or 75% of r²SCAN+rVV10's value. RPBE, without dispersion, has the same sign as r²SCAN+rVV10."}], "notes": ["In HSE06-D3(BJ) the total moment of 5 of the states doesn't fit the number of electrons, since levels are partly filled over the k-points. A state with a gap may lie lower in that method."], "states": {"about": "All of these are r²SCAN+rVV10's, unless a key names another method. An atom's number is its place in the cell, and a bonded neighbour is any atom within about 1.3 times the sum of the covalent radii, which at a saddle can be a mere contact. Bader's charges are left out where their basins were doubtful, and on a slab with covalent bonds between like atoms, where their signs can mislead. Löwdin's are on another scale, and are too positive by the electrons that their orbitals miss, as their mean shows. A slab's gap and edges are those of the whole thin slab at its k-points, surface states and underside included, so they aren't the material's own. Those points omit Γ, so they can overstate even the slab's gap, and serve only to compare states. Where a molecule has no bound empty level, its LUMO is a state of its box. The dipole is the whole cell's, and is positive where its positive end is on top.", "each": [{"state": "B in the top atomic layer", "formula": "BGe₁₀₇H₂₄", "forms_relaxed_by_dft": 1, "bonded_neighbours_Å": {"B8": "H131 1.21, Ge20 2.08, Ge5 2.10, Ge4 2.11"}, "loewdin_charges_e": {"B8": -0.64, "mean of all atoms": 0.03}, "gap_eV": {"r²SCAN+rVV10": 0.0, "HSE06-D3(BJ)": 0.0}, "dipole_e_Å": -0.38, "positions_Å": "Ge4 2.28 4.45 23.14; Ge5 5.71 4.45 23.14; B8 4.00 5.66 23.03; Ge20 3.99 6.91 21.37; H131 3.99 6.35 24.03"}, {"state": "B in the second atomic layer", "formula": "BGe₁₀₇H₂₄", "forms_relaxed_by_dft": 1, "bonded_neighbours_Å": {"B20": "Ge8 2.09, Ge32 2.11, Ge22 2.14, Ge23 2.15"}, "loewdin_charges_e": {"B20": -0.61, "mean of all atoms": 0.03}, "gap_eV": {"r²SCAN+rVV10": 0.0, "HSE06-D3(BJ)": 0.0}, "dipole_e_Å": -0.29, "positions_Å": "Ge8 4.01 5.90 22.83; B20 3.99 7.08 21.11; Ge22 2.25 8.30 21.17; Ge23 5.77 8.30 21.17; Ge32 4.01 5.83 19.41"}, {"state": "B in the third atomic layer", "formula": "BGe₁₀₇H₂₄", "forms_relaxed_by_dft": 1, "bonded_neighbours_Å": {"B32": "Ge20 2.12, Ge44 2.13, Ge29 2.15, Ge28 2.17"}, "loewdin_charges_e": {"B32": -0.59, "mean of all atoms": 0.03}, "gap_eV": {"r²SCAN+rVV10": 0.0, "HSE06-D3(BJ)": 0.0}, "dipole_e_Å": -0.18, "positions_Å": "Ge20 4.00 6.89 20.91; Ge28 2.24 4.42 19.20; Ge29 5.75 4.42 19.20; B32 4.01 5.67 19.18; Ge44 3.99 6.90 17.44"}, {"state": "B in the fourth atomic layer", "formula": "BGe₁₀₇H₂₄", "forms_relaxed_by_dft": 1, "bonded_neighbours_Å": {"B44": "Ge56 2.13, Ge32 2.13, Ge46 2.14, Ge47 2.17"}, "loewdin_charges_e": {"B44": -0.58, "mean of all atoms": 0.03}, "gap_eV": {"r²SCAN+rVV10": 0.0, "HSE06-D3(BJ)": 0.0}, "dipole_e_Å": -0.08, "positions_Å": "Ge32 4.01 5.83 18.94; B44 3.99 7.06 17.19; Ge46 2.25 8.31 17.20; Ge47 5.76 8.30 17.20; Ge56 4.01 5.83 15.45"}, {"state": "B in the sixth atomic layer", "formula": "BGe₁₀₇H₂₄", "forms_relaxed_by_dft": 1, "bonded_neighbours_Å": {"B68": "Ge56 2.14, Ge80 2.14, Ge70 2.15, Ge71 2.17"}, "loewdin_charges_e": {"B68": -0.58, "mean of all atoms": 0.03}, "gap_eV": {"r²SCAN+rVV10": 0.0, "HSE06-D3(BJ)": 0.0}, "dipole_e_Å": 0.09, "positions_Å": "Ge56 4.01 5.83 14.93; B68 3.99 7.06 13.18; Ge70 2.24 8.31 13.19; Ge71 5.76 8.30 13.19; Ge80 4.00 5.83 11.43"}, {"state": "B in the top atomic layer, without that site's H", "formula": "BGe₁₀₇H₂₃", "forms_relaxed_by_dft": 1, "bonded_neighbours_Å": {"B8": "Ge20 2.04, Ge4 2.07, Ge5 2.07"}, "loewdin_charges_e": {"B8": -0.35, "mean of all atoms": 0.03}, "gap_eV": {"r²SCAN+rVV10": 0.9, "HSE06-D3(BJ)": 1.22}, "band_edges_from_the_vacuum_eV": {"r²SCAN+rVV10": {"highest_filled": -4.71, "lowest_empty": -3.81}, "HSE06-D3(BJ)": {"highest_filled": -4.84, "lowest_empty": -3.62}}, "dipole_e_Å": -0.04, "positions_Å": "Ge4 2.25 4.44 23.11; Ge5 5.75 4.44 23.11; B8 4.00 5.43 22.64; Ge20 4.00 6.97 21.31"}, {"state": "H₂ in the gas", "formula": "H₂", "bonded_neighbours_Å": {"H1": "H2 0.74"}, "loewdin_charges_e": {"H1": 0.04, "mean of all atoms": 0.04}, "homo_lumo_gap_eV": {"r²SCAN+rVV10": 10.91, "HSE06-D3(BJ)": 11.48}}]}, "run_times": ["r²SCAN+rVV10 relaxation in our DFT code, with the learned potential PET-MAD choosing the steps, 5 runs (132 atoms): 523 to 688 s each on 32 vCPUs (AMD EPYC 9755).", "r²SCAN+rVV10 single point in our DFT code, with a search for lower electronic states, 5 runs (132 atoms): 174 to 588 s each on 32 vCPUs (AMD EPYC, AMD EPYC 9755, Intel Xeon).", "r²SCAN+rVV10 relaxation in our DFT code, with the learned potential PET-MAD choosing the steps (131 atoms): 658 s on 16 vCPUs (AMD EPYC 9755).", "r²SCAN+rVV10 single point in our DFT code, with a search for lower electronic states (131 atoms): 653 s on 16 vCPUs (Intel Xeon).", "r²SCAN+rVV10 relaxation of a molecule in our DFT code, with the learned potential PET-MAD choosing the steps (2 atoms): 15 s on 8 vCPUs (AMD EPYC).", "r²SCAN+rVV10 single point of a molecule in our DFT code, with a search for lower electronic states (2 atoms): 18 s on 8 vCPUs (AMD EPYC).", "rev-vdW-DF2 single point in our DFT code, with a search for lower electronic states, 5 runs (132 atoms): 131 to 222 s each on 32 vCPUs (AMD EPYC, AMD EPYC 9755, Intel Xeon).", "RPBE single point in our DFT code, with a search for lower electronic states, 5 runs (132 atoms): 133 to 357 s each on 32 vCPUs (AMD EPYC, AMD EPYC 9755, Intel Xeon).", "HSE06-D3(BJ) single point in our DFT code, with a search for lower electronic states, 5 runs (132 atoms): 711 to 1,653 s each on 60 vCPUs (AMD EPYC).", "rev-vdW-DF2 single point in our DFT code, with a search for lower electronic states (131 atoms): 257 s on 16 vCPUs (AMD EPYC).", "RPBE single point in our DFT code, with a search for lower electronic states (131 atoms): 231 s on 16 vCPUs (AMD EPYC).", "HSE06-D3(BJ) single point in our DFT code, with a search for lower electronic states (131 atoms): 1,756 s on 32 vCPUs (Intel Xeon).", "rev-vdW-DF2 single point of a molecule in our DFT code, with a search for lower electronic states (2 atoms): 9 s on 8 vCPUs (AMD EPYC).", "RPBE single point of a molecule in our DFT code, with a search for lower electronic states (2 atoms): 6 s on 8 vCPUs (AMD EPYC).", "HSE06-D3(BJ) single point of a molecule in our DFT code, with a search for lower electronic states (2 atoms): 9 s on 8 vCPUs (AMD EPYC).", "ωB97M-V single point of a molecule in our DFT code, with a search for lower electronic states (2 atoms): 22 s on 8 vCPUs (AMD EPYC)."]}